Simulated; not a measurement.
{"material": "In(101) on KMgF₃(110) (cubic perovskite structure)", "family": "metal films on oxides and halides", "design": {"metal": "In(101)", "substrate": "KMgF3(110)"}, "interface": "In(101) on KMgF₃(110) (cubic perovskite structure)", "metal_structure": "body-centred tetragonal", "model": "A clean film on a clean face, at 0 K. It is strained to a common cell with at least six of its atoms to a layer, and never to a smaller one or a multiple of that, even where the two lattices match, so it usually meets the face at many different sites. The work of adhesion is the work to part them, or twice the metal's surface energy if that is less. The contact angle follows from it by the Young–Dupré equation.", "method": "r²SCAN+rVV10 with PAW at 450 eV, in the DFT code. The learned potential PET-MAD searched for the face's reconstruction and the film's placing, and DFT relaxed the lowest that it found, with the ceramic's lower half held and the film's outer layers rigid. There is no dipole correction. Each material's crystal and surface energy, and an insulator's band edges, were calculated once beforehand, and aren't among this design's timed runs.", "check_against_measurements": {"summary": "The work of adhesion was compared with published wetting, mostly read at second hand (Harding 1970, Ogino 1973, Li 1992, Gladkikh 2015, and others). Nearly all is of liquid drops, whose works were divided by 0.78, the median ratio of the liquids' measured tensions to the calculated surface energies. On 46 pairs, changes were 0.73 J/m² off, against 0.84 for predicting none, but changes of substrate alone were no better than predicting none, and Fe, Co and Ni on silica came out about 1 J/m² too low. So the least change is supported only for a change of metal. A single contact angle, fitted to all pairs, does better, at 0.60. Pairs that reacted in the laboratory were left out, though some are allowed here, such as Ti on MgO. The angle was not scored, and the height and the barrier are unchecked. Three pairs that were found later, on Y₂O₃ and BaTiO₃, were missed by 0.4 to 0.6 J/m², and leave those figures nearly as they are. Only 16 of the listed crystals were compared, so the rest are unchecked, as are films of Sb, Bi and compounds.", "properties": {"work of adhesion": {"bar": "missed, with an error in a change of 0.73 J/m² where at most 0.45 was allowed, and 73% of signs right where 80% were needed", "least_change_taken_as_resolved": "0.8 J/m²"}}, "failed": {"a work of adhesion's change between two substrates": "an error in a change of 0.68 J/m², against a bar of 0.45 and 0.60 for predicting no change"}}, "warnings": ["This face is polar, so half of its outermost plane was moved to the slab's other side. A real one may be compensated otherwise."], "work_of_adhesion_J_per_m2": 0.34, "work_to_part_J_per_m2": 0.34, "work_to_part_before_sides_relax_J_per_m2": 0.37, "work_to_part_by_PET_MAD_J_per_m2": 0.22, "given_back_as_sides_relax_J_per_m2": {"film": 0.02, "ceramic": 0.02}, "contact_angle_degrees": 110, "metal_surface_energy_J_per_m2": 0.52, "ceramic_surface_energy_mean_of_both_faces_J_per_m2": 0.98, "first_layer_above_highest_ceramic_atom_angstrom": 2.54, "first_layer_to_nearest_ceramic_atom": {"In–F": {"least_angstrom": 2.55, "mean_angstrom": 3.22, "film_atoms": 12, "film_atoms_near_the_least": 5, "near_means_within_angstrom": 0.35}, "In–K": {"least_angstrom": 3.75, "mean_angstrom": 4.07, "film_atoms": 12, "film_atoms_near_the_least": 9, "near_means_within_angstrom": 0.35}, "In–Mg": {"least_angstrom": 3.75, "mean_angstrom": 4.26, "film_atoms": 12, "film_atoms_near_the_least": 4, "near_means_within_angstrom": 0.35}}, "in_the_top_angstrom_of_a_cell_of_the_bare_face": "1 F and 1 K", "area_angstrom2": 111.0, "film_principal_strains": [0.0021, -0.0282], "angle_as_laid_between_film_shortest_in_plane_bond_and_face_shortest_repeat_degrees": 35.3, "k_mesh": [3, 2, 1], "electron_barrier_with_HSE06_edges_eV": 3.0, "ceramic_HSE06_gap_on_its_mesh_eV": 9.72, "barrier_range_over_the_middle_atoms_eV": 0.44, "barrier_definition": "The bulk's HSE06 conduction edge, lined up on the electrostatic potential at the slab's middle atoms, less the slab's r²SCAN+rVV10 Fermi level. The range is the span of those atoms' line-ups. That span is between single sites of a thin, relaxed slab, and isn't the mean's error. In 173 test designs the innermost atoms alone moved the mean by at most about 0.25 eV.", "bulk_HSE06_and_r2SCAN_edges_seconds_on_16_CPUs": 21, "crystals": ["KMgF₃ is indexed in Pm-3m, with a = 3.962 Å, as DFT relaxed it. It started from the Crystallography Open Database's entry 9006966, which PET-MAD relaxed first."], "structure_relaxed_by_PET_MAD": {"cell_angstrom": [[-5.603, -7.924, 0.0], [11.207, -3.962, 0.0], [0.0, 0.0, 29.856]], "elements": ["F", "F", "F", "F", "F", "K", "K", "K", "K", "K", "Mg", "Mg", "Mg", "Mg", "Mg", "F", "F", "F", "F", "F", "F", "F", "F", "F", "F", "F", "F", "F", "F", "F", "K", "K", "K", "K", "K", "Mg", "Mg", "Mg", "Mg", "Mg", "F", "F", "F", "F", "F", "F", "F", "F", "F", "F", "F", "F", "F", "F", "F", "K", "K", "K", "K", "K", "Mg", "Mg", "Mg", "Mg", "Mg", "F", "F", "F", "F", "F", "F", "F", "F", "F", "F", "In", "In", "In", "In", "In", "In", "In", "In", "In", "In", "In", "In", "In", "In", "In", "In", "In", "In", "In", "In", "In", "In", "In", "In", "In", "In", "In", "In", "In", "In", "In", "In", "In", "In", "In", "In", "In", "In", "In", "In", "In", "In", "In", "In", "In", "In", "In", "In"], "positions_angstrom": [[4.224, -5.945, 5.5], [-1.379, -5.945, 5.5], [4.224, -1.983, 5.5], [-1.379, -1.983, 5.5], [4.224, -9.907, 5.5], [5.484, -7.927, 6.448], [-0.12, -7.927, 6.448], [5.484, -3.965, 6.448], [-0.12, -3.965, 6.448], [11.087, -3.965, 6.448], [2.854, -5.945, 6.76], [-2.749, -5.945, 6.76], [2.854, -1.982, 6.76], [8.458, -5.945, 6.76], [2.854, -9.907, 6.76], [2.611, -7.926, 6.668], [-2.992, -7.926, 6.668], [2.611, -3.963, 6.668], [8.214, -7.926, 6.668], [8.214, -3.963, 6.668], [4.044, -5.944, 8.272], [-1.559, -5.944, 8.272], [4.044, -1.981, 8.272], [9.647, -5.944, 8.272], [4.044, -9.906, 8.272], [1.212, -5.944, 7.838], [6.816, -9.906, 7.838], [1.212, -1.982, 7.838], [6.816, -5.944, 7.838], [1.212, -9.906, 7.838], [2.802, -7.924, 9.455], [-2.802, -7.924, 9.455], [2.802, -3.962, 9.455], [-2.802, -3.962, 9.455], [8.405, -3.962, 9.455], [5.603, -5.943, 9.455], [0.0, -5.943, 9.455], [5.603, -1.981, 9.455], [-0.0, -1.981, 9.455], [5.603, -9.905, 9.455], [5.603, -7.924, 9.455], [0.0, -7.924, 9.455], [5.603, -3.962, 9.455], [0.0, -3.962, 9.455], [0.0, 0.0, 9.455], [1.526, -5.944, 10.712], [-4.088, -5.941, 10.732], [1.518, -1.991, 10.726], [7.125, -5.94, 10.722], [1.522, -9.906, 10.727], [4.392, -5.948, 11.111], [-1.205, -5.947, 11.094], [4.4, -1.987, 11.106], [-1.208, -1.958, 11.115], [4.394, -9.918, 11.122], [5.703, -7.942, 12.426], [0.103, -7.924, 12.39], [5.718, -3.966, 12.466], [0.106, -3.942, 12.384], [-5.481, -7.922, 12.515], [2.763, -5.941, 12.179], [-2.815, -5.942, 12.158], [2.781, -1.988, 12.164], [8.371, -5.943, 12.175], [2.768, -9.902, 12.182], [2.969, -7.918, 12.301], [-2.646, -7.929, 12.275], [2.983, -3.97, 12.291], [-2.623, -3.959, 12.267], [8.557, -3.963, 12.327], [7.03, -5.99, 13.526], [1.372, -5.927, 13.482], [1.441, -9.856, 13.535], [1.487, -2.036, 13.541], [7.131, -9.883, 13.562], [-1.543, -8.097, 16.183], [-3.617, -10.776, 15.84], [-0.527, -11.269, 16.354], [3.004, -11.878, 16.33], [6.082, -12.147, 16.49], [-4.841, -13.825, 15.876], [-1.809, -14.049, 16.231], [1.297, -14.374, 15.926], [4.414, -15.258, 16.212], [1.589, -9.068, 15.891], [4.732, -9.094, 16.268], [2.191, -17.482, 15.891], [0.101, -7.842, 18.907], [-1.94, -10.421, 18.994], [1.383, -10.768, 18.965], [4.604, -11.123, 19.062], [7.962, -11.457, 18.961], [-3.686, -13.097, 18.893], [-0.384, -13.433, 18.98], [2.805, -13.86, 18.933], [6.049, -14.184, 18.958], [-2.317, -16.044, 18.935], [0.961, -16.447, 18.934], [4.24, -16.866, 18.881], [-1.733, -6.619, 21.657], [-3.601, -9.261, 21.657], [-0.332, -9.591, 21.657], [2.936, -9.921, 21.657], [6.205, -10.251, 21.657], [-5.468, -11.902, 21.657], [-2.2, -12.232, 21.657], [1.069, -12.562, 21.657], [4.337, -12.893, 21.657], [-4.068, -14.874, 21.657], [-0.799, -15.204, 21.657], [2.47, -15.534, 21.657], [-1.737, -8.597, 24.356], [-3.605, -11.239, 24.356], [-0.337, -11.569, 24.356], [2.932, -11.899, 24.356], [6.201, -12.229, 24.356], [-5.473, -13.88, 24.356], [-2.204, -14.21, 24.356], [1.064, -14.54, 24.356], [4.333, -14.871, 24.356], [1.531, -8.927, 24.356], [4.8, -9.258, 24.356], [2.465, -17.512, 24.356]]}, "structure_relaxed_by_DFT": {"cell_angstrom": [[-5.603, -7.924, 0.0], [11.207, -3.962, 0.0], [0.0, 0.0, 29.856]], "elements": ["F", "F", "F", "F", "F", "K", "K", "K", "K", "K", "Mg", "Mg", "Mg", "Mg", "Mg", "F", "F", "F", "F", "F", "F", "F", "F", "F", "F", "F", "F", "F", "F", "F", "K", "K", "K", "K", "K", "Mg", "Mg", "Mg", "Mg", "Mg", "F", "F", "F", "F", "F", "F", "F", "F", "F", "F", "F", "F", "F", "F", "F", "K", "K", "K", "K", "K", "Mg", "Mg", "Mg", "Mg", "Mg", "F", "F", "F", "F", "F", "F", "F", "F", "F", "F", "In", "In", "In", "In", "In", "In", "In", "In", "In", "In", "In", "In", "In", "In", "In", "In", "In", "In", "In", "In", "In", "In", "In", "In", "In", "In", "In", "In", "In", "In", "In", "In", "In", "In", "In", "In", "In", "In", "In", "In", "In", "In", "In", "In", "In", "In", "In", "In"], "positions_angstrom": [[4.224, -5.945, 5.5], [-1.379, -5.945, 5.5], [4.224, -1.983, 5.5], [-1.379, -1.983, 5.5], [4.224, -9.907, 5.5], [5.484, -7.927, 6.448], [-0.12, -7.927, 6.448], [5.484, -3.965, 6.448], [-0.12, -3.965, 6.448], [11.087, -3.965, 6.448], [2.854, -5.945, 6.76], [-2.749, -5.945, 6.76], [2.854, -1.982, 6.76], [8.458, -5.945, 6.76], [2.854, -9.907, 6.76], [2.611, -7.926, 6.668], [-2.992, -7.926, 6.668], [2.611, -3.963, 6.668], [8.214, -7.926, 6.668], [8.214, -3.963, 6.668], [4.044, -5.944, 8.272], [-1.559, -5.944, 8.272], [4.044, -1.981, 8.272], [9.647, -5.944, 8.272], [4.044, -9.906, 8.272], [1.212, -5.944, 7.838], [6.816, -9.906, 7.838], [1.212, -1.982, 7.838], [6.816, -5.944, 7.838], [1.212, -9.906, 7.838], [2.802, -7.924, 9.455], [-2.802, -7.924, 9.455], [2.802, -3.962, 9.455], [-2.802, -3.962, 9.455], [8.405, -3.962, 9.455], [5.603, -5.943, 9.455], [0.0, -5.943, 9.455], [5.603, -1.981, 9.455], [0.0, -1.981, 9.455], [5.603, -9.905, 9.455], [5.603, -7.924, 9.455], [0.0, -7.924, 9.455], [5.603, -3.962, 9.455], [0.0, -3.962, 9.455], [0.0, 0.0, 9.455], [1.556, -5.942, 10.648], [-4.06, -5.937, 10.66], [1.546, -1.989, 10.662], [7.15, -5.941, 10.665], [1.548, -9.908, 10.661], [4.372, -5.946, 11.066], [-1.224, -5.947, 11.044], [4.378, -1.987, 11.059], [-1.228, -1.959, 11.066], [4.377, -9.921, 11.072], [5.67, -7.944, 12.399], [0.066, -7.932, 12.374], [5.684, -3.966, 12.472], [0.076, -3.936, 12.374], [-5.518, -7.929, 12.531], [2.742, -5.944, 12.192], [-2.831, -5.943, 12.149], [2.763, -1.986, 12.168], [8.357, -5.948, 12.18], [2.752, -9.904, 12.18], [2.944, -7.924, 12.224], [-2.664, -7.926, 12.206], [2.958, -3.967, 12.234], [-2.641, -3.962, 12.2], [8.536, -3.965, 12.26], [6.938, -5.988, 13.423], [1.258, -5.936, 13.362], [1.347, -9.863, 13.426], [1.391, -2.025, 13.441], [7.017, -9.877, 13.439], [-1.707, -8.345, 15.992], [-3.603, -10.989, 15.867], [-0.403, -11.422, 16.161], [2.957, -11.922, 16.032], [6.156, -12.186, 16.27], [-5.217, -13.774, 15.893], [-2.089, -14.116, 15.908], [1.079, -14.435, 15.91], [4.276, -14.941, 15.966], [1.55, -8.94, 15.909], [4.718, -9.222, 16.043], [2.294, -17.471, 15.855], [0.021, -7.877, 18.757], [-1.922, -10.485, 18.79], [1.371, -10.84, 18.825], [4.596, -11.174, 18.833], [7.947, -11.48, 18.828], [-3.714, -13.156, 18.748], [-0.458, -13.528, 18.758], [2.787, -13.845, 18.766], [6.061, -14.204, 18.802], [-2.352, -16.119, 18.712], [0.939, -16.475, 18.792], [4.217, -16.827, 18.653], [-1.694, -6.574, 21.472], [-3.562, -9.215, 21.472], [-0.293, -9.545, 21.472], [2.975, -9.875, 21.472], [6.244, -10.206, 21.472], [-5.43, -11.856, 21.472], [-2.161, -12.187, 21.472], [1.107, -12.517, 21.472], [4.376, -12.847, 21.472], [-4.029, -14.828, 21.472], [-0.76, -15.158, 21.472], [2.508, -15.488, 21.472], [-1.699, -8.552, 24.172], [-3.566, -11.193, 24.172], [-0.298, -11.523, 24.172], [2.971, -11.853, 24.172], [6.239, -12.184, 24.172], [-5.434, -13.834, 24.172], [-2.166, -14.165, 24.172], [1.103, -14.495, 24.172], [4.372, -14.825, 24.172], [1.57, -8.882, 24.172], [4.838, -9.212, 24.172], [2.504, -17.466, 24.172]]}, "run_times": ["search of a film's placings with PET-MAD (123 atoms): 64 s on 16 vCPUs (AMD EPYC).", "r²SCAN+rVV10 relaxation of a slab, 5 runs (48 to 123 atoms): 22 to 256 s each on 16 vCPUs (AMD EPYC, Intel Xeon).", "r²SCAN+rVV10 levels of a slab (123 atoms): 62 s on 16 vCPUs (AMD EPYC)."]}